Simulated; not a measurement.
{"formula": "Fr2KMnF6", "space_group": "I4/mmm", "property": "relaxed structure and formation energy", "method": {"name": "r²SCAN+U (U = 1.7 eV on Mn)", "program": "dft", "known_error": "On oxides and halides with a U in our tests, it missed measured formation enthalpies by 0.03 eV per atom and volumes by 1% on average."}, "notes": ["DFT took every step of the relaxation. No distortion of lower symmetry was looked for, except any that an order of spins or orbitals brings, so the crystal may be unstable against one.", "The values with spin–orbit coupling rest on a further run, with no atom moved and the spins started along c. All the others leave it out.", "The hull is built from a list of measured and predicted phases of these elements, in the same method. Most of those were relaxed by a learned potential and then loosely by DFT, which in a few left the potential's cell as it was.", "The energies of the metals with a U, and of O₂, F₂ and Cl₂, each have a shift that is fitted to measured formation enthalpies.", "In our tests on fluorides of Cr and Co, the method favoured the metal's higher valence by about 0.2 eV per metal atom, which bears on the energy above the hull.", "A label such as F1 counts that element's sites, in the structure's order.", "The formation energy is relative to bcc Fr (a calculated form, as the solid has never been made), bcc K, Mn's fitted energy and F₂'s fitted energy.", "Nearly all the compounds of Fr from which the hull is built are copies of like elements' compounds, so a missing competing phase is likelier than usual.", "Francium has no stable isotope, so this crystal is radioactive.", "In our tests on five chlorides and bromides, the gap in r²SCAN with a U was up to 1.5 eV too narrow. We have tested no fluoride, whose gap may be several eV too narrow.", "r²SCAN+U can choose the wrong magnetic order, or give one to a crystal that really has none."], "caution": "Some of these results are doubtful; see the notes after them.", "structure": {"cell": {"a": 6.37, "c": 9.421}, "sites": [["Fr", "4d", 0, 0.5, 0.25], ["K", "2a", 0, 0, 0], ["Mn", "2b", 0, 0, 0.5], ["F", "4e", 0, 0, 0.2754], ["F", "8h", 0.2915, 0.2915, 0]], "relaxed_in": "r²SCAN+U (U = 1.7 eV on Mn)", "before_relaxation": {"source": "a guess, made by putting other elements into another crystal's structure, with its cell estimated from like compounds, by learned potentials and a fit to DFT's volumes", "space_group": "I4/mmm", "cell": {"a": 6.382, "c": 9.458}, "sites": [["Fr", "4d", 0, 0.5, 0.25], ["K", "2a", 0, 0, 0], ["Mn", "2b", 0, 0, 0.5], ["F", "4e", 0, 0, 0.2743], ["F", "8h", 0.2891, 0.2891, 0]]}}, "values": {"formation_energy_eV_per_atom": -2.988, "energy_above_hull_meV_per_atom": 0, "band_gap_eV": 1.76, "gap_is_direct": false, "least_direct_gap_eV": 1.78, "density_g_per_cm3": 5.68, "volume_Å3_per_atom": 19.11, "magnetic_order": "ferromagnetic", "kind_of_order_is_decided_in_this_method": false, "net_moment_μB_per_formula_unit": 4.0, "formation_energy_with_spin_orbit_eV_per_atom": -2.987, "band_gap_with_spin_orbit_eV": 1.76, "dimensions_of_bonding": 3, "is_polar": false, "nearest_neighbours_Å": {"Mn–F": 1.88, "K–F": 2.59, "Fr–F": 3.19}, "neighbours": {"Fr": "12 F (4 at 3.19 and 8 at 3.28 Å) [distorted FrF₁₂ cuboctahedron]", "K": "6 F (2 at 2.59 and 4 at 2.63 Å) [KF₆ octahedron]", "Mn": "6 F (4 at 1.88 and 2 at 2.12 Å) [MnF₆ octahedron, uneven bonds]", "F1": "1 Mn at 2.12 Å, 1 K at 2.59 Å and 4 Fr at 3.19 Å", "F2": "1 Mn at 1.88 Å, 1 K at 2.63 Å and 4 Fr at 3.28 Å"}, "shortest_distances_of_other_pairs_Å": {"Fr–K": 3.96, "Fr–Mn": 3.96}, "lowest_mixture_of_other_formulas": [{"formula": "Fr2MnF5", "space_group": "P4/mmm", "share_of_atoms": 0.8, "formation_energy_eV_per_atom": -2.965, "structure_is_by_analogy": true}, {"formula": "KF", "space_group": "Fm-3m", "share_of_atoms": 0.2, "formation_energy_eV_per_atom": -2.939, "structure_is_from": "the Materials Project"}], "energy_above_that_mixture_meV_per_atom": -28}, "notes_on_the_results": {"notes": ["The lowest orders that were compared lie within 1 meV per magnetic atom of each other, so in this method the crystal would order only below about 10 K, if at all, unless other pairs of spins couple more strongly.", "No other structure of this formula was found to lie lower.", "The relaxed crystal is itself among the listed phases, one built by analogy with a form of Cs₂KMnF₆.", "The magnetic order is undecided, since the lowest states are too close to rank with confidence.", "Occupations of the d shells' natural orbitals, out of 1 for each spin, with U = 1.7 eV on Mn: Mn, majority 1.00 × 2, 0.99 × 2, 0.34 and minority 0.21, 0.14, 0.08, 0.06 × 2.", "The electrons with a U may settle in several states, and this is the lowest that a search found in this cell.", "The band gap is indirect, from the zone-boundary point k = (0.5, 0, 0.5) to the zone-boundary point k = (0.5, 0.5, 0). Both edges of the gap belong to the majority spin. The least direct gap within one spin lies at the zone-boundary point k = (0.5, 0.5, 0.5). Here k is in the reciprocal axes of the conventional cell."]}, "run_times": {"relaxation_and_ground_state": ["r²SCAN+U single point, 9 runs (spin-polarised): from 12 s (10 atoms, 3×3×3 k-mesh, light settings) to 48 s (10 atoms, 75 k-points) on 4 vCPUs, summing to 4.0 min.", "r²SCAN+U single point (20 atoms, 100 k-points, spin-polarised): 20 s on 16 vCPUs (AMD EPYC).", "r²SCAN+U search for the lowest filling of the orbitals, 2 runs (10 atoms, 16 k-points, spin-polarised, light settings): 12 to 14 s each on 4 vCPUs (Intel Xeon).", "r²SCAN+U relaxation, 2 runs (10 atoms, 75 k-points, spin-polarised): 38 s (4 steps) and 2.1 min (7 steps) on 4 vCPUs.", "r²SCAN+U relaxation (10 atoms, 200 k-points, spin-polarised, 2 steps): 30 s on 16 vCPUs (AMD EPYC).", "r²SCAN+U single point with band energies, 2 runs (10 atoms, 200 k-points, spin-polarised): 13 s (bands at 40 k-points) and 18 s (bands at 61 k-points) on 16 vCPUs (AMD EPYC).", "r²SCAN+U single point with band energies, 2 runs (10 atoms, spin-polarised): 13 s (3×3×3 k-mesh, bands at 13 k-points) and 71 s (200 k-points, bands at 10 k-points) on 4 vCPUs.", "r²SCAN+U+SOC single point with band energies (10 atoms, 3×3×3 k-mesh, bands at 13 k-points): 2.0 min on 4 vCPUs (Intel Xeon).", "Together these used 64 vCPU-minutes."]}}